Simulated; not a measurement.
{"formula": "V5WRh2", "space_group": "Amm2", "property": "plasma frequency and Fermi velocity", "method": {"name": "r²SCAN", "program": "The DFT code and BoltzTraP2 26.3.1", "known_error": "In our tests on 28 metals, its plasma frequencies missed the measured ones by 13% in the median and were mostly too high, most of all in the magnets Fe and FeSn, at 1.7 and 2.6 times the measured."}, "notes": ["BoltzTraP2 interpolated the bands from 768 irreducible k-points. The sums over the Fermi surface are at 300 K, without spin–orbit coupling. The plasma frequency is Drude's, unscreened. All electrons are taken to have one mean free path λ, which isn't calculated. Correlations that make electrons heavier are left out.", "These are the figures of the magnetic order that is given, and can change much with that order."], "caution": "The crystal's structure or ground state is in some doubt; see the notes after the results.", "values": {"plasma_frequency_eV": 3.57, "rms_fermi_velocity_1e5_m_per_s": 2.58, "resistivity_times_mean_free_path_1e-16_ohm_m2": 12.7, "lowest_plasma_frequency_eV": 3.43, "highest_plasma_frequency_eV": 3.68, "resistivity_times_mean_free_path_along_best_axis_1e-16_ohm_m2": 11.9, "resistivity_times_mean_free_path_along_worst_axis_1e-16_ohm_m2": 13.3, "spin_polarisation_of_current_percent": -22}, "structure": {"cell": {"a": 4.217, "b": 6.059, "c": 8.537}, "sites": [["V", "2a", 0, 0, 0], ["V", "4d", 0, 0.2438, 0.2506], ["V", "4e", 0.5, 0.2392, 0.0038], ["W", "2b", 0.5, 0, 0.2555], ["Rh", "2a", 0, 0, 0.5099], ["Rh", "2b", 0.5, 0, 0.7474]], "relaxed_in": "r²SCAN", "starting_structure": "a calculated one from the Open Quantum Materials Database"}, "ground_state": {"method": "r²SCAN", "program": "dft", "energy_above_hull_meV_per_atom": 78, "magnetic_order": "ferrimagnetic", "kind_of_order_is_decided_in_this_method": false}, "notes_on_the_results": {"notes": ["The plasma frequency is 3.68 eV along b, 3.59 along c and 3.43 along a, with a root mean square of 3.57.", "The resistivity times λ is 11.9 × 10⁻¹⁶ Ω m² along b, 12.9 along c and 13.3 along a, with a harmonic mean of 12.7.", "The mean plasma frequency is 2.23 eV for the majority spin and 2.79 eV for the minority spin, which add in squares. In these sums the two spins have 0.83 and 0.16 states per eV and atom, with root-mean-square velocities of 1.76 and 5.02 × 10⁵ m/s. With one relaxation time, the current's spin polarisation is 22%, in favour of the minority spin.", "The remaining notes are on the crystal's structure and ground state.", "The magnetic order is undecided, since the lowest states are too close to rank with confidence. DFT often gives a metal weak moments that the real one lacks, so this one's may not be real."]}, "run_times": {"this_property": ["r²SCAN single point with band energies, 6 runs (8 atoms, 768 k-points, spin-polarised): from 28 s (bands at 324 k-points) to 53 s (bands at 320 k-points) on 16 vCPUs (Intel Xeon), summing to 4.2 min.", "BoltzTraP2, band interpolation and Boltzmann transport, 3 runs (8 atoms): from 8 s (20 bands, 120 irreducible k-points) to 12 s (21 bands, 768 irreducible k-points) on 4 vCPUs (AMD EPYC), summing to 30 s.", "Together these used 69 vCPU-minutes."]}}